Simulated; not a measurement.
{"material": "amorphous Ti₇₅La₂₅ oxide", "family": "optical oxide films and glasses", "design": {"base": "Ti", "second": "La", "second_percent": 25, "third": null, "third_percent": 0, "fourth": null, "fourth_percent": 0}, "nominal_atomic_percent": {"La": 8.7, "O": 65.22, "Ti": 26.09}, "method": "One cell of this glass, which learned potentials quenched from the melt and DFT then relaxed. One cell's values scatter about the glass's. Springs kept the hot anions from pairing. So fast a quench leaves more disorder than a real glass has, and the composition may really crystallise or unmix. VASP then calculated the cells in r²SCAN+rVV10 at one k-point, without spin. A cell counts as relaxed if no force is over 0.15 eV/Å. A learned potential proposes how the ions follow a strain or a field, and directions in which it slides are pinned. That can leave one cell's modulus a fifth too high. The moduli are Voigt's averages, an upper bound. Neighbours are counted within 1.32 times the cation's usual distance to its three nearest anions, and their means are over the cations. The mean bond length averages each kind of bond's median. The formation energy is from the elements' crystals and molecules, whose runs had their own cutoff and k-meshes, with no correction. The electrons' responses are plain r²SCAN's. The spectrum is of independent electrons on a finer mesh, with the empty bands raised by HSE06's shift. Tauc's line is fitted where α is 30,000 to 200,000 per cm, and no gap is given where it ends well below the cells' lowest transitions. The index is at 633 nm, from ε∞ in a finite field, with that spectrum's dispersion.", "check_against_measurements": {"summary": "Against measurements on dense films and bulk glasses of oxides and oxynitrides, this method's mean error, and its root-mean-square error in a change, were: density 1% low and 5% (45 cases); Young's modulus 18% low and 21% (29 cases); index 1% high and 3% (34 cases); dielectric constant κ 3% low and 37% (76 cases); Tauc gap 13% low and 23% (31 cases, and 1 with no value). Over amorphous materials of all sorts, they were 1% high and 2% for 50 bond lengths, and 1% high and 13% for 53 coordination numbers. No formation energy or thermal conductivity was compared.", "properties": {"density": {"bar": "met", "least_change_taken_as_resolved": "12%"}, "Young's modulus": {"bar": "missed, with an error in a change of 21% (23% among films), against a bar of 11% and 64% for predicting no change", "least_change_taken_as_resolved": "26%"}, "refractive index": {"bar": "missed, with an error in a change of 4.1% among films, against a bar of 3.5% and 19% for predicting no change", "least_change_taken_as_resolved": "7%"}, "dielectric constant κ": {"bar": "missed, with an error in a change of 37% (45% among films), against a bar of 15% and 90% for predicting no change", "least_change_taken_as_resolved": "57%"}, "Tauc gap": {"bar": "missed, with an error in a change of 23%, against a bar of 9% and 39% for predicting no change", "least_change_taken_as_resolved": "26%"}, "mean bond length": {"bar": "missed, with an error in a change of 2.7% among films, against a bar of 2% and 22% for predicting no change", "least_change_taken_as_resolved": "4%"}, "mean coordination number": {"bar": "missed, with an error in a change of 13% (15% among films), against a bar of 10% and 69% for predicting no change", "least_change_taken_as_resolved": "17%"}}}, "atoms_in_the_cell": {"La": 8, "O": 64, "Ti": 26}, "density_g_per_cm3": 4.683, "youngs_modulus_gpa": 107.586, "mean_coordination": 6.235, "mean_bond_length_angstrom": 2.125, "formation_energy_ev_per_atom": -3.458, "static_dielectric_constant": 27.087, "refractive_index": 2.28, "tauc_gap_ev": 4.096, "bulk_modulus_gpa": 96.722, "shear_modulus_gpa": 40.919, "electronic_dielectric_constant": 4.936, "hse06_gap_between_levels_at_gamma_ev": 4.17, "failures": [], "structure_from_the_learned_potential": {"cubic_cell_side_angstrom": 10.615, "positions_angstrom": {"La": [[4.484, 6.172, 4.676], [9.744, 5.749, 9.05], [8.454, 0.073, 1.312], [8.012, 5.716, 2.965], [3.352, 9.601, 9.62], [3.124, 6.076, 0.554], [6.867, 1.099, 8.436], [0.21, 2.035, 8.341]], "O": [[0.434, 5.455, 7.054], [8.135, 4.897, 0.466], [4.544, 1.308, 9.482], [2.24, 1.455, 0.411], [8.857, 1.075, 3.91], [5.899, 1.582, 3.898], [0.088, 9.938, 3.951], [2.424, 2.363, 7.623], [5.195, 0.809, 1.447], [6.063, 7.13, 3.14], [1.495, 5.829, 9.419], [3.888, 2.545, 2.453], [8.646, 2.761, 7.9], [2.259, 4.333, 2.136], [2.57, 8.899, 4.49], [8.311, 5.163, 7.108], [8.425, 10.04, 9.482], [9.402, 8.179, 2.305], [3.536, 5.042, 7.564], [5.895, 9.411, 8.941], [7.205, 1.784, 5.98], [6.328, 4.194, 5.992], [1.973, 8.451, 0.936], [4.659, 9.466, 3.373], [2.928, 6.857, 2.932], [5.844, 4.126, 8.631], [0.72, 10.523, 9.268], [8.364, 8.176, 7.699], [3.456, 3.733, 10.013], [3.395, 9.969, 7.128], [9.902, 8.006, 9.971], [5.949, 4.394, 3.263], [8.775, 4.055, 4.521], [8.193, 7.334, 4.793], [10.008, 4.244, 2.344], [3.517, 1.455, 4.757], [1.283, 8.322, 8.035], [7.045, 6.403, 9.121], [10.039, 2.301, 5.668], [1.344, 0.272, 6.078], [3.628, 7.365, 9.116], [4.791, 2.09, 6.978], [3.935, 3.9, 4.882], [4.361, 8.485, 1.146], [7.144, 8.55, 0.702], [1.516, 4.721, 4.483], [8.139, 1.948, 10.377], [10.091, 1.883, 1.636], [9.708, 0.088, 7.265], [10.458, 6.494, 3.903], [6.322, 9.797, 5.874], [10.332, 3.655, 9.998], [7.087, 9.889, 3.053], [8.673, 9.661, 5.284], [2.533, 6.95, 6.105], [6.024, 6.962, 6.452], [1.068, 2.154, 3.469], [0.538, 6.371, 1.231], [0.135, 10.125, 1.215], [7.883, 2.804, 2.31], [5.448, 5.941, 0.683], [0.249, 8.065, 5.746], [5.727, 3.264, 0.581], [2.584, 10.612, 2.53]], "Ti": [[6.403, 4.913, 10.352], [1.961, 8.944, 6.09], [4.035, 2.171, 0.342], [1.127, 0.937, 1.753], [10.131, 0.391, 5.406], [2.362, 6.609, 8.102], [0.108, 8.184, 0.971], [5.945, 8.581, 2.141], [4.275, 0.63, 3.045], [9.76, 8.377, 4.175], [3.921, 3.501, 8.266], [5.346, 2.763, 5.371], [7.199, 0.203, 4.645], [9.699, 2.706, 3.61], [0.791, 5.332, 2.699], [0.876, 6.183, 5.55], [7.418, 8.28, 6.153], [3.02, 8.657, 2.574], [10.249, 9.389, 8.517], [2.587, 3.254, 3.662], [6.069, 2.888, 2.364], [7.305, 8.518, 9.436], [9.1, 3.199, 0.62], [8.297, 3.326, 6.238], [6.608, 5.517, 7.476], [3.049, 1.022, 6.488]]}}, "structure_relaxed_by_dft": {"cubic_cell_side_angstrom": 10.622, "positions_angstrom": {"La": [[4.49, 6.136, 4.677], [9.747, 5.754, 9.068], [8.457, 0.071, 1.309], [8.016, 5.702, 2.974], [3.375, 9.602, 9.624], [3.115, 6.087, 0.558], [6.874, 1.103, 8.446], [0.224, 2.01, 8.347]], "O": [[0.44, 5.509, 7.056], [8.147, 4.898, 0.465], [4.531, 1.321, 9.507], [2.217, 1.474, 0.435], [8.848, 1.084, 3.908], [5.904, 1.576, 3.899], [0.082, 9.975, 3.933], [2.424, 2.368, 7.626], [5.212, 0.839, 1.456], [6.068, 7.133, 3.164], [1.49, 5.845, 9.426], [3.882, 2.539, 2.457], [8.646, 2.733, 7.898], [2.27, 4.342, 2.148], [2.568, 8.936, 4.472], [8.319, 5.151, 7.126], [8.422, 10.051, 9.489], [9.423, 8.186, 2.306], [3.519, 5.038, 7.548], [5.898, 9.423, 8.951], [7.198, 1.781, 5.976], [6.323, 4.186, 6.019], [1.975, 8.443, 0.932], [4.661, 9.471, 3.364], [2.903, 6.862, 2.942], [5.836, 4.145, 8.646], [0.753, 10.527, 9.265], [8.369, 8.185, 7.696], [3.441, 3.747, 10.018], [3.401, 9.969, 7.14], [9.911, 8.015, 9.969], [5.951, 4.388, 3.29], [8.775, 4.052, 4.533], [8.215, 7.346, 4.784], [10.026, 4.245, 2.349], [3.535, 1.423, 4.764], [1.273, 8.321, 8.023], [7.053, 6.411, 9.131], [10.036, 2.293, 5.676], [1.353, 0.276, 6.088], [3.632, 7.359, 9.107], [4.792, 2.089, 6.999], [3.937, 3.869, 4.878], [4.363, 8.492, 1.154], [7.147, 8.545, 0.7], [1.534, 4.735, 4.493], [8.113, 1.953, 10.402], [10.084, 1.879, 1.637], [9.732, 0.068, 7.269], [10.467, 6.5, 3.902], [6.338, 9.81, 5.886], [10.318, 3.639, 9.986], [7.084, 9.889, 3.054], [8.686, 9.671, 5.283], [2.555, 6.981, 6.104], [6.041, 6.953, 6.436], [1.058, 2.155, 3.484], [0.526, 6.37, 1.226], [0.132, 10.129, 1.194], [7.892, 2.829, 2.326], [5.457, 5.963, 0.703], [0.276, 8.089, 5.716], [5.7, 3.3, 0.598], [2.591, 10.614, 2.51]], "Ti": [[6.408, 4.937, 10.365], [1.993, 8.95, 6.085], [4.009, 2.194, 0.354], [1.115, 0.929, 1.774], [10.148, 0.393, 5.408], [2.367, 6.599, 8.097], [0.109, 8.194, 0.966], [5.957, 8.576, 2.148], [4.28, 0.627, 3.05], [9.769, 8.384, 4.174], [3.915, 3.499, 8.273], [5.356, 2.744, 5.384], [7.215, 0.209, 4.647], [9.7, 2.709, 3.606], [0.794, 5.349, 2.695], [0.894, 6.199, 5.538], [7.426, 8.287, 6.152], [3.022, 8.663, 2.57], [10.29, 9.384, 8.511], [2.582, 3.257, 3.66], [6.077, 2.887, 2.364], [7.313, 8.532, 9.443], [9.104, 3.197, 0.621], [8.295, 3.325, 6.245], [6.615, 5.52, 7.486], [3.06, 1.018, 6.497]]}}, "run_times": ["melt and quench on the learned potential PET-MAD-S 1.6 (with VASP's single points, to correct its pressure), 6 runs (98 to 103 atoms): 4,573 to 11,417 s each on 4 vCPUs (AMD EPYC, Intel Xeon).", "r²SCAN+rVV10 relaxation in VASP, 6 runs (98 to 103 atoms): 588 to 1,511 s each on 16 vCPUs (AMD EPYC).", "r²SCAN response to a field in VASP, 4 runs (98 to 103 atoms): 1,563 to 3,011 s each on 16 vCPUs (AMD EPYC, Intel Xeon).", "r²SCAN+rVV10 force constants in VASP, 4 runs (98 to 103 atoms): 1,050 to 1,510 s each on 16 vCPUs (AMD EPYC, Intel Xeon).", "r²SCAN+rVV10 elastic constants in VASP, 5 runs (98 to 103 atoms): 1,342 to 2,448 s each on 16 vCPUs (AMD EPYC, Intel Xeon).", "HSE06 levels in VASP, 4 runs (98 to 103 atoms): 226 to 562 s each on 16 vCPUs (AMD EPYC, Intel Xeon).", "r²SCAN optical spectrum in VASP, 4 runs (98 to 103 atoms): 1,031 to 1,670 s each on 16 vCPUs (AMD EPYC).", "r²SCAN+rVV10 elastic constants in VASP, with no result: 3,242 s on 16 vCPUs (AMD EPYC)."]}